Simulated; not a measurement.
{"formula": "VCr3Ir4", "space_group": "I4/mmm", "property": "magnetocrystalline anisotropy and orbital moments", "method": {"name": "r²SCAN with spin–orbit coupling, in the projected form, by second variation, summed by tetrahedra", "program": "dft", "known_error": "On 20 ferromagnetic metals in our tests, given their measured structures and orders, it had the measured easy direction for 16 and the anisotropy constant within a factor of two for 10, but another order can reverse its sign. r²SCAN has no unique form for spins that can tilt. On 60 random magnets with small cells, in the DFT code but with smearing, older PAW data and coarser k-meshes, the spin–orbit part in its multicollinear form, which we trust less, differed from the projected form's by a median of 21%, and had the other sign for 6. In the projected form, second variation came within 10% of self-consistent runs for 56 of the 58 of those that had both."}, "notes": ["With so heavy an element, second variation can be a third off a self-consistent result.", "The anisotropy is for 0 K, and includes the dipolar energy. We haven't tested the orbital moments against measurements.", "The remaining notes are on the crystal's structure and ground state.", "r²SCAN puts the magnetic metals Cr, Fe and Co too low in energy beside many of their compounds, so one that has been made can seem unstable, most of all where that element is among its competing phases.", "r²SCAN can give a metal moments that are too large, or that the real one lacks, and can choose the wrong order.", "r²SCAN's large moments on Cr made several metals' volumes over 5% too large in our tests."], "structure": {"cell": {"a": 3.879, "c": 14.556}, "sites": [["V", "2a", 0, 0, 0], ["Cr", "2b", 0, 0, 0.5], ["Cr", "4e", 0, 0, 0.25], ["Ir", "8g", 0, 0.5, 0.1215]], "relaxed_in": "r²SCAN", "starting_structure": "a calculated one from the Alexandria database"}, "values": {"anisotropy_constant_MJ_per_m3": -7.74, "anisotropy_energy_meV_per_magnetic_atom": -1.8, "easy_plane_at_right_angles_to": "c", "direction_is_clear_of_the_k_point_error": true, "orbital_moments_μB": {"spins along c": {"V": 0.082, "Cr1": 0.051, "Cr2": 0.02, "Ir": 0.007}, "spins along a": {"V": 0.03, "Cr1": 0.063, "Cr2": 0.044, "Ir": 0.02}}}, "ground_state": {"method": "r²SCAN", "program": "dft", "energy_above_hull_meV_per_atom": 15, "magnetic_order": "antiferromagnetic"}, "notes_on_the_results": {"notes": ["In the calculated order, spins are opposed in all of the Cr2–Cr2 pairs at 2.74 Å and in none of the Cr1–Cr2 pairs at 3.64 Å. An element's sites are numbered as they come in the structure. The real crystal's pattern can be another.", "Spin–orbit coupling is added to the collinear state by second variation. In r²SCAN the spin moments within atomic spheres are V ±0.06, Cr1 ±2.55, Cr2 ±2.73, Ir ±0.05 μB.", "The spins lie in the plane at right angles to c. Along c they cost 1.76 meV per magnetic atom more, so K = −7.74 MJ/m³, to within about 0.29 from the k-points and how they are summed.", "In meV per magnetic atom, the energy along a less that along c is made of −1.82 from spin–orbit coupling in second variation with smearing, +0.04 from removing the smearing and +0.02 from the dipolar fields between the atoms (without a sample's shape). Half the change in each element's spin–orbit energy is V +0.05, Cr +0.24, Ir −2.19. That splits what two elements cause together equally between them, and would add up to the first part if second order were exact.", "Orbital moments are means over a site's atoms, projected on orthogonalised (Löwdin) atomic orbitals, in second variation, and positive where parallel to the atom's spin.", "The dipolar part is summed over the spin density of the run without spin–orbit coupling. It leaves out each atom's field on itself, taking an atom to be all the points that lie nearest to it.", "In its projected form, r²SCAN sees the spin density only along the direction that is being tested, so a tilt of the spins away from that direction has no exchange field.", "The finest k-mesh has 1,600 points. The directions' energies are summed on it by tetrahedra, which have no smearing but converge more slowly with the k-mesh. The density, the spin and orbital moments and the elements' shares have a Gaussian smearing of 0.1 eV. The PAW data and the cutoff, of 627 eV, are the defaults of the DFT code."]}, "run_times": {"this_property": ["r²SCAN single point (16 atoms, 200 k-points, spin-polarised): 25 s on 8 vCPUs (Intel Xeon).", "NumPy and SciPy, dipolar sum over the spin density: 5 s on 8 vCPUs (Intel Xeon).", "r²SCAN single point with force-theorem magnetic anisotropy, continued from the converged state (16 atoms, 200 k-points, 1,600-point k-mesh for the non-self-consistent bands, spin-polarised): 5.0 min on 8 vCPUs (Intel Xeon).", "Together these used 44 vCPU-minutes."]}}